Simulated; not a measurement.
{"formula": "Sr2RhSb2", "space_group": "C2/m", "property": "Bader charges", "method": {"name": "r²SCAN+rVV10, with Bader's analysis of the density", "program": "our DFT code", "known_error": "In our tests on over 100 crystals, our DFT code's and VASP's mean charges of an element differed by 0.01 e in the median, and by about 0.3 e at most, in perchlorates, where our DFT code's match a calculation with all the electrons."}, "notes": ["Sites are numbered by element in the order of the structure's list, and are given only where an element's atoms differ by 0.05 e or more.", "A Bader charge is not an oxidation state: in a salt it's usually smaller, and in an alloy it also counts how the atoms share the space.", "Our own script averages the atoms' charges, and gives any maximum of the density on a bond between two like atoms of a non-metal or metalloid to those atoms.", "Electrons between the atoms, as in an electride, count as an atom's unless the density has a maximum there.", "The values leave out spin–orbit coupling."], "structure": {"cell": {"a": 11.807, "b": 4.576, "c": 12.024, "beta": 118.88}, "sites": [["Sr", "4i", 0.0087, 0, 0.1577], ["Sr", "4i", 0.1727, 0, 0.6108], ["Rh", "4i", 0.2932, 0, 0.1473], ["Sb", "4i", 0.3212, 0, 0.9368], ["Sb", "4i", 0.4771, 0, 0.6428]], "relaxed_in": "r²SCAN+rVV10", "starting_structure": "a calculated one from the Alexandria database"}, "values": {"mean_charges_e": {"Sr": 1.36, "Rh": -0.93, "Sb": -0.9}, "charges_of_unlike_sites_e": {"Sb1": -0.38, "Sb2": -1.41}, "mean_basin_volumes_Å3": {"Sr": 20.6, "Rh": 25.6, "Sb": 37.7}}, "ground_state": {"method": "r²SCAN+rVV10", "program": "our DFT code", "energy_above_hull_meV_per_atom": 80, "magnetic_order": "none"}, "run_times": {"this_property": ["Our DFT code, r²SCAN+rVV10 single point with Bader charges (10 atoms, 384 k-points): 25 s on 16 vCPUs (AMD EPYC)."]}}